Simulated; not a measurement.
{"formula": "Y3CoSn", "space_group": "P2_1/m", "property": "magnetic ground state among collinear orders", "method": {"name": "r²SCAN", "program": "dft", "known_error": "On metals of V to Ni other than oxides and halides in our tests, it told rightly whether a magnet has a net moment or is an antiferromagnet in 82 of 96, made strong magnets' net moments 14% too large on average, and gave moments to 13 of 22 that have no magnetic order. Its competing phases and elements may have used any of our builds. Put on one zero, their energies agreed within 0.13 meV per atom in nine of ten, but about one magnetic run in fifty ended in another state."}, "notes": ["The moments are spins alone, and a site's is that within a sphere whose radius is about 0.4 of its atom's shortest bond.", "A label such as Y1 counts that element's sites, in the structure's order.", "The values with spin–orbit coupling rest on a further run, with no atom moved and the spins started along c. All the others leave it out.", "The polarisation is averaged over about 0.1 eV.", "Moments that are too large can reverse the polarisation's sign, as they do in iron.", "r²SCAN puts the magnetic metals Cr, Fe and Co too low in energy beside many of their compounds, so one that has been made can seem unstable, most of all where that element is among its competing phases.", "In our tests r²SCAN made most magnetic metals' net moments too large, a few by over half. A weak moment can be several times too large, and even a large one may not be real."], "caution": "Some of these results are doubtful; see the notes after them.", "values": {"magnetic_order": "ferromagnetic", "kind_of_order_is_decided_in_this_method": true, "net_moment_μB_per_formula_unit": 2.05, "magnetisation_T": 0.18, "site_moments_μB": {"Y1": 0.06, "Y2": 0.09, "Y3": 0.06, "Co": 1.41, "Sn": -0.07}, "spin_polarisation_at_fermi_level_percent": 61, "with_spin_orbit": {"sizes_of_spin_moments_μB": {"Co": 1.41}, "net_spin_moment_μB_per_formula_unit": 2.04}, "without_it_on_the_same_k_points": {"sizes_of_spin_moments_μB": {"Co": 1.41}, "net_spin_moment_μB_per_formula_unit": 2.04}, "list_of_orders": [{"order": "parallel spins", "energy_meV_per_magnetic_atom": 0}, {"order": "the ground state's order", "energy_meV_per_magnetic_atom": 47}, {"order": "spins opposed in all of the Y2–Y2 pairs at 6.36 Å (no moment on Co)", "energy_meV_per_magnetic_atom": 250}]}, "structure": {"cell": {"a": 8.106, "b": 4.409, "c": 8.178, "beta": 117.95}, "sites": [["Y", "2e", 0.0621, 0.25, 0.2145], ["Y", "2e", 0.3094, 0.25, 0.8876], ["Y", "2e", 0.6499, 0.25, 0.4231], ["Co", "2e", 0.0277, 0.25, 0.5347], ["Sn", "2e", 0.668, 0.25, 0.821]], "relaxed_in": "r²SCAN", "starting_structure": "a calculated one from the Alexandria database"}, "ground_state": {"method": "r²SCAN", "program": "dft", "energy_above_hull_meV_per_atom": 43}, "notes_on_the_results": {"notes": ["By their coarse meshes of k-points, the list's energies can be several meV off.", "This is the lowest state found from 12 collinear starts. The list's distances and energies, per Co, are from rougher runs with fewer k-points, on the structure relaxed from parallel spins. With the two compared states relaxed and with the full k-points, the best other state of short period lies 61 meV per Co higher. An order that turns over less often, as with two layers up and two down, or unevenly, as with one spin in four, lies closer to parallel spins, at +47 meV per Co in the rougher runs, but isn't counted as the best other state. The list leaves out further states, from +69 up."]}}